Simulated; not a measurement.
{"formula": "CaAl2SiO6", "space_group": "Cc", "property": "point defect", "of": {"defect": "Ti on Al's site", "site": ["Al", "4a", 0.2972, 0.402, 0.9695]}, "method": {"name": "r²SCAN supercell at one k-point, searched from several starting structures in PBEsol, relaxed in VASP, given its energies by single points in our DFT code, corrected for its size, and set against HSE06's band edges", "program": "VASP 6.6.1 for the supercells' structures, with our DFT code for their energies, our DFT code for the band edges and the permittivity, and pydefect 0.10.1 for the correction", "known_error": "Twenty-nine levels of Ti to Cu, nearly all in tetrahedral semiconductors, were 0.2 eV from measured ones on average, but both in gaps of over 3.5 eV were 0.8 too high; formation energies were 0.5 eV off for Schottky and Frenkel pairs, nearly all in halides, and a like calculation of neutral oxygen vacancies was 0.8 eV off. All those tests but the oxygen vacancies' had VASP's energies for the supercells, and not our DFT code's. The cells weren't relaxed again in our DFT code, which would usually change the energies only slightly. A capture's relaxation and emission peak are more sensitive to that."}, "notes": ["Where Ti has a partly filled d or f shell, its levels are less sure, since r²SCAN misplaces such a shell.", "The remaining notes are on the crystal's structure and ground state.", "The gap in r²SCAN is typically 20 to 30% too narrow, by our tests."], "caution": "Some of these results are doubtful; see the notes after them.", "structure": {"cell": {"a": 9.631, "b": 8.631, "c": 5.268, "beta": 105.91}, "sites": [["Ca", "4a", 0, 0.1866, 0], ["Al", "4a", 0.0081, 0.4107, 0.5208], ["Al", "4a", 0.2972, 0.402, 0.9695], ["Si", "4a", 0.2223, 0.0963, 0.5418], ["O", "4a", 0.1065, 0.4266, 0.8833], ["O", "4a", 0.1402, 0.2576, 0.4626], ["O", "4a", 0.1626, 0.0111, 0.7714], ["O", "4a", 0.3737, 0.4742, 0.7329], ["O", "4a", 0.3719, 0.2226, 0.0802], ["O", "4a", 0.3973, 0.0898, 0.634]], "relaxed_in": "r²SCAN", "starting_structure": "a calculated one from the Materials Project"}, "values": {"host_band_gap_eV": 6.64, "stable_charges": [1, 0, -2], "further_charges_may_be_stable": true, "transition_levels": [{"charges": "+1/0", "above_valence_band_eV": 5.16, "below_conduction_band_eV": 1.49}, {"charges": "0/-2", "above_valence_band_eV": 6.05, "below_conduction_band_eV": 0.6}], "formation_energy_with_fermi_level_at_valence_band_top_eV": {"+1": -3.81, "0": 1.35, "-1": 7.45, "-2": 13.44, "-3": null}, "formation_energy_with_fermi_level_in_mid_gap_eV": -0.49, "growth_for_these_energies": {"favours_the_defect": "most", "chemical_potentials_from_elements_at_0_K_eV": {"Ti": -1.52, "Al": -1.89}, "in_equilibrium_with": ["the phases into which the crystal would decompose, in its place", "solid Al₂O₃ from the Materials Project", "solid Ti₂O₃ from the Materials Project"]}, "unpaired_electrons": {"+1": 0, "0": 1, "-2": 1}, "capture_of_a_carrier": {"charge_before": 0, "captures": "hole", "zero_phonon_line_eV": 5.16, "relaxation_energy_eV": 1.38, "mean_phonon_energy_meV": 85, "huang_rhys_factor": null, "classical_barrier_to_nonradiative_capture_eV": null, "emission_peak_if_radiative_eV": 3.78, "emission_width_at_300_K_eV": 0.84}}, "ground_state": {"method": "r²SCAN", "program": "our DFT code", "energy_above_hull_meV_per_atom": 56, "magnetic_order": "none"}, "notes_on_the_results": {"notes": ["Charges from +1 to −3 were calculated, in a supercell of 80 atoms whose images lie 9.6 Å apart. There, at one mean-value k-point, away from Γ, VASP relaxed 22 defect structures with PBEsol, and then, with r²SCAN, the best at each charge that the defect held. A relaxation stops, often at its first step in the second functional, once it is predicted to gain under 4 meV more in the first or 8 meV in the second, and that gain is counted. One that runs out of steps may have up to 50 meV left. The size correction (after Kumagai and Oba) uses a static permittivity of 8.5 to 9.5 by axis. Of two sites it is on the one that is lowest at a charge of +1, by 0.17 eV in PBEsol. Its other charges were started only there, and on another site its levels may differ.", "Aligned by the mean electrostatic potential, HSE06's valence-band top lies 0.85 eV below r²SCAN's, and its conduction-band bottom 0.18 eV above r²SCAN's, whose gap is 5.62 eV with the supercell's settings. Unless it is said below, a deep level stays put while those edges move, so its depth changes by that edge's shift.", "The formation energies and levels are from single points in our DFT code with r²SCAN, at the same k-point, on the structures that VASP relaxed: the perfect cell's and the defect's at charges of +1, 0, −1, −2 and −3. The elements' energies are our DFT code's too, as the chemical potentials are. The structures, the spins, the orbitals that decide which states count and the relaxation that follows a capture are VASP's. So are r²SCAN's own gap and band edges above, and the energy by which the perfect crystal traps a carrier, which therefore compares only roughly with the energies here.", "The level (0/−2) takes more than one electron at once, but there the charge −1 lies 0.05 eV higher, so near that a negative U isn't shown.", "At a charge of +1, it has 4 O at 1.79 to 1.86 Å, where Al had 4 O at 1.73 to 1.78 Å. At a charge of 0, with one unpaired electron and 93% of the atoms' spin on one Ti, it has 4 O at 1.85 to 1.95 Å, where Al had 4 O at 1.73 to 1.78 Å. At a charge of −2, with one unpaired electron and 88% of the atoms' spin on one Ti, it has 4 O at 1.86 to 2.06 Å, where Al had 4 O at 1.73 to 1.78 Å, and lies 0.4 Å off the site.", "At a charge of −3 it or the atoms near it can rearrange, but the best such structure that was found didn't come out stable: it has 4 O at 1.81 to 1.99 Å, where Al had 4 O at 1.73 to 1.78 Å, and lies 0.3 Å off the site.", "These energies put the crystal 56 meV per atom above its competing phases of other formulas, so it is taken as level with them, which narrows the chemical potentials' range or fixes them.", "At a charge of 0 the defect can capture a hole from the valence-band top, which frees 5.16 eV. The atoms then move, by 2.3 amu^½ Å in mass-weighted distance, and give 1.38 eV to phonons, so the emission peaks at 3.78 eV. Of that relaxation, 0.45 eV is the correction for the cell's size, mostly for the ions' polarisation beyond it. The motion and its forces are only those within the cell. By the forces that set off that motion, the phonons' mean energy is 85 meV. That makes the band 0.81 eV wide at half its height in the cold, and 0.84 eV at 300 K. The classical barrier to capture and the Huang–Rhys factor are too sensitive to the small forces that were left on the initial structure to be given. Any error in HSE06's gap passes into these energies. Stiff modes rule the phonons' mean energy, so a Huang–Rhys factor made from it would be a lower bound. This isn't the light of a transition within Ti's own d or f shells, which wasn't calculated. The hole is taken from its band's edge, though by this method it first traps itself in this crystal, by 1.09 eV, which would lower the zero-phonon line by as much. In our tests in GaN, this method's emission peaks were 0.15 to 0.9 eV too low.", "O₂ is taken as no richer than at 1000 K and 1 bar, and all else is at 0 K. With the Fermi level less than 3.81 eV above the valence-band top its energy is below zero, so it would form until it had pushed the Fermi level back. No growth is in equilibrium with so unstable a crystal. Its own atoms' chemical potentials are on average 0.06 eV higher than those that are used, and one element's may be many times that, which would shift the formation energies, but not the levels.", "By this method, the last electron at a charge of −2 is bound hardly more deeply, if at all, than one that traps itself in the perfect crystal, which gains 0.59 eV with its self-interaction avoided. So it may belong or pass to the host, and that charge may not be stable. Each charge's spin was chosen at a k-point that splits degenerate levels, and in PBEsol unless another came close there, so a higher one may be the true one. Only the nearest neighbours are listed, so longer bonds may be left out. HSE06 often makes so wide a gap too narrow, by a few tenths of an eV or, in the widest, by over 2 eV, so levels may lie further from one edge or both than is given, and one just inside the true gap may be missed. The edges' error also passes into the formation energies of charged states, and of those with a shallow or localised carrier.", "At one or more charges, the potentials at the distant atoms, on which the correction for the supercell's size is aligned, disagree among themselves. So that correction is unusually uncertain there, and the values that it's likeliest to spoil aren't given.", "The remaining notes are on the crystal's structure and ground state.", "Another structure of this formula, one from the Materials Project in space group C2, lies 36 meV per atom below the crystal."]}, "run_times": {"this_property": ["Our DFT code, r²SCAN single point (20 atoms, 45 k-points): 17 s on 4 vCPUs (Intel Xeon).", "Our DFT code, HSE06 single point with band energies (20 atoms, 30 k-points, bands at 1 k-point): 30 s on 16 vCPUs (AMD EPYC).", "Our DFT code, r²SCAN single point with band energies (20 atoms, 90 k-points, bands at 4 k-points): 17 s on 4 vCPUs (Intel Xeon).", "Our DFT code, r²SCAN DFPT Γ-point phonons, permittivity and Born charges with their ground state (20 atoms, 45 k-points, further k-points of its own for the field's response): 30 s on 16 vCPUs (AMD EPYC).", "pydefect, finite-size charge corrections, 26 runs: 2 to 3 s each on 4 vCPUs (AMD EPYC), summing to 61 s.", "Our DFT code, r²SCAN single point, 6 runs (80 atoms, 1 k-point): from 21 s (charged cell) to 34 s (spin-polarised, charged cell) on 4 vCPUs (Intel Xeon), summing to 2.8 min.", "Its runs, timed or not, include those on the perfect crystal, and any on an element, but not those behind its hull of competing phases."]}}